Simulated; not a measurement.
{"formula": "Ru2TiIn", "space_group": "P4/mmm", "property": "optical response and colour of a metal", "method": {"name": "r²SCAN", "program": "dft", "known_error": "In our tests on 21 metals, its reflectance near 633 nm missed the measured one by 4 percentage points in the median, but by 19 to 28 in copper, TiN and AuAl₂, and in an earlier test by 38 in VN."}, "notes": ["The spectrum is that of independent particles, without local fields or spin–orbit coupling. The free electrons' damping isn't calculated, but taken as 0.1 eV. The transitions between bands are smeared by 0.1 eV, and their lifetimes, which would smooth peaks and dips, are left out.", "A reflectance is a flat surface's at normal incidence, and the colour is that of its mirror reflection in daylight. They and ε are means over polarisations. The film is free-standing and has that mean ε, and the sunlight is AM1.5G. The sphere is far smaller than the wavelength, and a value for a range is a mean over photon energy.", "The lowest plasmon is taken as the first energy at which ε₁ rises through zero with an ε₂ under 2, or under 5 if that zero is sharp. The strongest peak of energy loss can lie far higher. Over 8 eV ε₁ often grazes zero, so the plasmon can be many eV wide, and another zero could have counted. Its energy hasn't been tested against measurement."], "values": {"unscreened_plasma_energy_of_free_electrons_eV": 4.3, "least_unscreened_plasma_energy_over_polarisations_eV": 2.71, "polarisation_of_plasmon_and_onset": "across c", "lowest_plasmon_eV": 14.25, "interband_onset_eV": null, "reflectance_percent": {"450 nm": 55, "550 nm": 55, "633 nm": 52, "650 nm": 51}, "permittivity_at_633_nm": {"ε1": 17, "ε2": 26}, "interband_ε2": {"0.5 eV": 33, "0.75 eV": 15, "1 eV": 12, "1.25 eV": 12, "1.5 eV": 17, "2 eV": 27, "3 eV": 23, "5 eV": 11}, "colour_CIELAB": {"L*": 79, "a*": -1, "b*": 0, "C*": 1}, "sunlight_absorbed_by_an_opaque_piece_percent": 46, "daylight_through_a_10_nm_film_percent": 16, "width_of_hyperbolic_range_eV": 0.28, "absorption_of_a_small_sphere_in_water_um2_per_um3": {"400 to 700 nm": 8.2, "700 to 1350 nm": 5.2}, "mean_interband_ε2_from_800_to_2500_nm": 16}, "structure": {"cell": {"a": 3.111, "c": 6.375}, "sites": [["Ru", "2g", 0, 0, 0.2311], ["Ti", "1c", 0.5, 0.5, 0], ["In", "1d", 0.5, 0.5, 0.5]], "relaxed_in": "r²SCAN", "starting_structure": "a calculated one from the Alexandria database"}, "ground_state": {"method": "r²SCAN", "program": "dft", "energy_above_hull_meV_per_atom": 41, "magnetic_order": "none"}, "notes_on_the_results": {"notes": ["The free electrons' plasma energy is 4.30 eV (4.9 across c and 2.7 along c). The plasmon is given for light polarised across c, where the crystal conducts best. That polarisation's ε₁ first rises through zero at 1.18 eV, but with an ε₂ of 7.0 that is too damped to count as a plasmon. The lowest zero that is sharp, or has little loss, is the plasmon at 14.25 eV.", "Up to 8 eV, the mean ε₂ of the transitions between bands has local peaks of 28 at 2.6 eV and 5.9 at 7.2 eV. For light polarised across c, the ε₂ of the transitions between bands is already over 1 at 0.3 eV, the lowest energy that is looked at, so no onset is given. A clear window, in which it stays under 1 just above the plasmon, is looked for only where the plasmon lies under 5 eV.", "At 633 nm, by axis, ε is 18 + 17i across c and 13 + 43i along c. Depending on the polarisation, it reflects 47% across c and 62% along c, a contrast of 15 points.", "Between 0.5 and 5 eV, a small sphere of it in water absorbs with its most prominent peak at 1.14 eV, where its cross-section for each volume is 11 μm² per μm³ and ε is −2.5 + 7.4i for the polarisation that absorbs most. By 5 eV that cross-section has risen further, to 47. The sphere's plasmon needs ε₁ near −3.5 and a small ε₂.", "From 0.76 eV to 1.04 eV the crystal is hyperbolic: ε₁ is negative for one polarisation and positive for another, and in both larger in size than ε₂. The loss matters least at 0.82 eV, where ε is −29 + 18i across c and 20 + 12i along c. Its lower end is set by the positive ε₁, and just beyond it ε is 13 + 15i along c. Its upper end is set by the negative ε₁, and just beyond it ε is −8.5 + 9.0i across c."]}, "run_times": {"this_property": ["r²SCAN single point with independent-particle optics (4 atoms, 968 k-points, 484-point k-mesh for the optics, 64 bands, k·p interpolation between the k-points): 28 s on 4 vCPUs (AMD EPYC)."]}}